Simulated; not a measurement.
{"formula": "Ga7AlO12", "space_group": "P-1", "property": "pair of antisites", "of": {"defect": "Al and Ga on each other's sites", "charge": 0}, "method": {"name": "r²SCAN supercell, relaxed in a fixed cell", "program": "dft", "known_error": "It wasn't checked against measurement; in seven tests a larger cell changed it by up to 0.34 eV, and may change it by more where the two atoms aren't neighbours or leave their sites."}, "notes": ["Two nearby atoms of unlike elements, from among Al and Ga, were exchanged in a supercell of 120 atoms that repeats every 9.7 Å, and all atoms were relaxed in the fixed cell.", "Only the neutral defect was calculated, though in a crystal with a gap a charged one may cost less.", "An element's sites are numbered in the order in which the structure lists them.", "The remaining notes are on the crystal's structure and ground state.", "The gap in r²SCAN is typically 20 to 30% too narrow, by our tests."], "values": {"energy_to_exchange_two_nearby_atoms_eV": 0.03}, "structure": {"cell": {"a": 7.48, "b": 7.593, "c": 8.363, "alpha": 72.73, "beta": 75.3, "gamma": 67.4}, "sites": [["Ga", "2i", 0.0273, 0.291, 0.2881], ["Ga", "2i", 0.0935, 0.0899, 0.7048], ["Ga", "2i", 0.1635, 0.6586, 0.0444], ["Ga", "2i", 0.2259, 0.4576, 0.4614], ["Ga", "2i", 0.2768, 0.0415, 0.0368], ["Ga", "2i", 0.3427, 0.8434, 0.4545], ["Ga", "2i", 0.4102, 0.4113, 0.7969], ["Al", "2i", 0.4709, 0.21, 0.2102], ["O", "2i", 0.0376, 0.3103, 0.5267], ["O", "2i", 0.0516, 0.276, 0.0557], ["O", "2i", 0.1235, 0.8831, 0.618], ["O", "2i", 0.1249, 0.8677, 0.1315], ["O", "2i", 0.197, 0.4721, 0.6954], ["O", "2i", 0.2207, 0.4358, 0.2195], ["O", "2i", 0.2924, 0.0622, 0.2753], ["O", "2i", 0.3099, 0.0189, 0.8047], ["O", "2i", 0.3752, 0.6338, 0.3697], ["O", "2i", 0.3802, 0.6229, 0.878], ["O", "2i", 0.4496, 0.2231, 0.4359], ["O", "2i", 0.4619, 0.1936, 0.9779]], "relaxed_in": "r²SCAN", "starting_structure": "an ordered model of a disordered alloy, made by putting other elements into a structure from the Materials Project or the Crystallography Open Database and relaxing it with the learned potential PET-OMat"}, "ground_state": {"method": "r²SCAN", "program": "dft", "energy_above_hull_meV_per_atom": 2, "magnetic_order": "none"}, "notes_on_the_results": {"notes": ["The cheapest pair is Al–Ga5 (3.01 Å), whose exchange takes 0.03 eV.", "The mean distance to the atoms that were nearest to each site goes from 1.93 to 1.99 Å with Ga on Al's site (6 O, which end at 1.92 to 2.09 Å) and from 2.00 to 1.94 Å with Al on Ga5's site (6 O).", "The crystal's gap in r²SCAN is 3.23 eV, and the swap leaves no level deep in it, and no free electrons or holes.", "A learned potential (PET-OMat) gave DFT its first guesses, and found no other low minimum by pushing the atoms around this pair, leaving aside any in which it goes back. Also relaxed: Al–Ga1 (3.06 Å), at the same energy; Al–Ga4 (3.01 Å), at the same energy; Al–Ga5 (3.07 Å), 0.02 eV higher; Al–Ga3 (3.30 Å), 0.09 eV higher; Al–Ga6 (3.29 Å), 0.10 eV higher; Al–Ga2 (3.29 Å), 0.10 eV higher; Al–Ga3 (3.41 Å), 0.10 eV higher; Al–Ga6 (3.24 Å), 0.10 eV higher; Al–Ga7 (3.30 Å), 0.10 eV higher; Al–Ga7 (3.41 Å), 0.11 eV higher."]}, "run_times": {"this_property": ["The learned potential PET-OMat, relaxations of a supercell with an antisite pair (120 atoms, 11 defect positions): 95 s on 16 vCPUs (Intel Xeon).", "r²SCAN relaxation in a fixed cell, 12 runs (120 atoms, 6 k-points, 4 steps): 38 to 65 s each on 16 vCPUs, summing to 9.4 min.", "r²SCAN single point, 35 runs: from 8 s (40 atoms, 18 k-points) to 2.0 min (120 atoms, 18 k-points) on 16 vCPUs (AMD EPYC), summing to 43 min.", "Together these used 14 vCPU-hours.", "Its runs, timed or not, include those on the perfect crystal."]}}